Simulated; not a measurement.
{"formula": "KI2", "space_group": "C2/m", "property": "band gap under pressure", "method": {"name": "r²SCAN+rVV10, from cells of slightly less and more volume with the shape and atoms relaxed, at 0 K", "program": "dft", "known_error": "In our tests of r²SCAN on nine mostly stiff crystals without moments, the gap's dE/d ln V was on average 1.0 eV from the measured one and its dE/dP 7 meV per GPa, though a soft crystal's error per GPa can be many times that."}, "notes": ["The slopes leave out spin–orbit coupling, which can change them.", "The remaining notes are on the crystal's structure and ground state.", "The gap of a halide in r²SCAN+rVV10 is typically 25 to 35% too narrow, by our tests.", "With spin–orbit coupling a gap in r²SCAN+rVV10 is usually too narrow, so it needn't be nearer the real one than the gap without."], "structure": {"cell": {"a": 23.361, "b": 4.81, "c": 4.922, "beta": 96.03}, "sites": [["K", "4i", 0.1599, 0, 0.1888], ["I", "4i", 0.3138, 0, 0.304], ["I", "4i", 0.4458, 0, 0.103]], "relaxed_in": "r²SCAN+rVV10", "starting_structure": "a guess, made by putting other elements into another crystal's structure, and relaxing or resizing it with learned potentials"}, "values": {"gap_slope_with_pressure_meV_per_GPa": -138, "gap_slope_with_log_volume_eV": 1.45, "least_direct_gap_slope_with_log_volume_eV": 1.18, "hydrostatic_bulk_modulus_GPa": 10.6}, "ground_state": {"method": "r²SCAN+rVV10", "program": "dft", "energy_above_hull_meV_per_atom": 27, "band_gap_eV": 1.97, "band_gap_with_spin_orbit_eV": 1.79, "magnetic_order": "none"}, "notes_on_the_results": {"notes": ["With 2% less and more volume (steps of 0.02 in ln V), and the shape and atoms relaxed, the pressure changes by +0.22 and −0.20 GPa, which is a bulk modulus of 10.6 GPa. Each 1% of volume changes a by 0.19%, b by 0.33% and c by 0.49%, and the angles too.", "The r²SCAN+rVV10 gap changes by −33 meV when squeezed and by +25 meV when stretched, so dE/d ln V is 1.45 eV and dE/dP is −137.7 meV per GPa.", "The least direct gap changes by −24 meV when squeezed and by +23 meV when stretched, so its dE/d ln V is 1.18 eV and its dE/dP is −111.4 meV per GPa."]}, "run_times": {"this_property": ["r²SCAN+rVV10 relaxation in a fixed cell, 7 runs (6 atoms, 160 k-points): from 6 s (1 step) to 28 s (5 steps) on 16 vCPUs (Intel Xeon), summing to 2.1 min.", "r²SCAN+rVV10 single point with band energies, 3 runs (6 atoms, 35 k-points): from 14 s to 15 s (both of those: bands at 37 k-points) on 4 vCPUs (Intel Xeon), summing to 43 s.", "Together these used 36 vCPU-minutes."]}}